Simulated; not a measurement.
{"formula": "SrAu3Ge", "space_group": "P4/nmm", "property": "phonon spectrum", "method": {"name": "harmonic phonons by finite displacements in r²SCAN", "program": "The DFT code for the forces and phonopy 4.13 for the interpolation, with our own scripts for the force constants and sums", "known_error": "In our tests on crystals that r²SCAN makes metals without moments, the entropy at 298 K was typically 2% from the measured one and at worst 13% too low (13 crystals), the highest optical frequency at Γ, without any longitudinal shift, typically 4% and at worst 14% (14), and the zone's boundary wasn't tested."}, "notes": ["The force constants are from frozen waves at 6 distinct wavevectors, on a superlattice that is at least 11 Å across. The softest waves were calculated again with more k-points.", "The electrons are smeared by 0.15 eV, which weakens any anomaly that comes from the Fermi surface.", "The sums over the modes are given whether or not the crystal survives to each temperature, and leave out anharmonicity, thermal expansion and the electrons' part.", "The k-points can move a metal's low modes far: in our tests a denser mesh raised one by half in one metal, and made a large imaginary one real in another.", "An instability that the Fermi surface causes between the calculated wavevectors could be missed, as could a weak one to a uniform strain.", "The Debye temperature is that of a Debye spectrum with the same mean frequency, and can lie far from the usual one, which rests on the sound waves.", "The dispersion's lines are in the reciprocal axes of the conventional cell, and run from Γ up to the wave that doubles the primitive cell. A point with * is interpolated, which is least sure for the lowest branches, and can make a real mode imaginary.", "The values leave out spin–orbit coupling."], "structure": {"origin_choice": 2, "cell": {"a": 6.306, "c": 5.568}, "sites": [["Sr", "2a", 0.75, 0.25, 0], ["Au", "2c", 0.25, 0.25, 0.1756], ["Au", "4e", 0, 0, 0.5], ["Ge", "2c", 0.25, 0.25, 0.7309]], "relaxed_in": "r²SCAN", "starting_structure": "a measured one from the Crystallography Open Database"}, "values": {"has_imaginary_modes": false, "highest_frequency_cm-1": 228, "optical_frequencies_at_gamma_cm-1": [19, 19, 40, 43, 55, 55, 57, 57, 62, 81, 83, 87, 89, 89, 97, 105, 105, 106, 107, 107, 111, 169, 169, 190, 190, 222, 228], "frequencies_at_zone_boundary_cm-1": {"A": [11, 11, 25, 25, 38, 38, 44, 44, 55, 55, 61, 61, 69, 69, 86, 86, 97, 97, 99, 99, 107, 107, 135, 135, 163, 163, 181, 181, 217, 217], "Z": [13, 13, 23, 37, 37, 43, 43, 44, 46, 49, 49, 64, 73, 77, 85, 85, 89, 97, 100, 101, 101, 116, 116, 147, 163, 163, 184, 184, 214, 217], "R": [19, 19, 22, 22, 33, 33, 40, 40, 52, 52, 64, 64, 74, 74, 80, 80, 88, 88, 103, 103, 111, 111, 128, 128, 179, 179, 180, 180, 216, 216], "X": [20, 20, 28, 28, 40, 40, 47, 47, 60, 60, 61, 61, 77, 77, 86, 86, 88, 88, 103, 103, 106, 106, 107, 107, 180, 180, 181, 181, 226, 226], "M": [21, 21, 24, 24, 34, 34, 44, 44, 54, 54, 68, 68, 70, 70, 94, 94, 95, 95, 100, 100, 102, 102, 117, 117, 167, 167, 186, 186, 226, 226]}, "dispersion_cm-1": {"(ζ, 0, 0)": {"ζ = 0": [0, 0, 0, 19, 19, 40, 43, 55, 55, 57, 57, 62, 81, 83, 87, 89, 89, 97, 105, 105, 106, 107, 107, 111, 169, 169, 190, 190, 222, 228], "ζ = 1/4*": [13, 20, 23, 29, 36, 36, 39, 51, 54, 56, 60, 64, 78, 82, 86, 88, 91, 93, 97, 103, 105, 108, 108, 113, 172, 173, 187, 188, 224, 228], "ζ = 1/2": [20, 20, 28, 28, 40, 40, 47, 47, 60, 60, 61, 61, 77, 77, 86, 86, 88, 88, 103, 103, 106, 106, 107, 107, 180, 180, 181, 181, 226, 226]}, "(ζ, ζ, 0)": {"ζ = 0": [0, 0, 0, 19, 19, 40, 43, 55, 55, 57, 57, 62, 81, 83, 87, 89, 89, 97, 105, 105, 106, 107, 107, 111, 169, 169, 190, 190, 222, 228], "ζ = 1/4*": [15, 19, 27, 30, 30, 34, 48, 51, 55, 58, 61, 62, 75, 76, 83, 91, 92, 98, 99, 102, 102, 106, 107, 116, 167, 179, 182, 188, 225, 227], "ζ = 1/2": [21, 21, 24, 24, 34, 34, 44, 44, 54, 54, 68, 68, 70, 70, 94, 94, 95, 95, 100, 100, 102, 102, 117, 117, 167, 167, 186, 186, 226, 226]}, "(0, 0, ζ)": {"ζ = 0": [0, 0, 0, 19, 19, 40, 43, 55, 55, 57, 57, 62, 81, 83, 87, 89, 89, 97, 105, 105, 106, 107, 107, 111, 169, 169, 190, 190, 222, 228], "ζ = 1/4*": [15, 15, 26, 26, 33, 44, 47, 47, 47, 56, 56, 62, 63, 80, 86, 87, 87, 97, 103, 103, 108, 112, 112, 131, 166, 166, 187, 187, 218, 223], "ζ = 1/2": [13, 13, 23, 37, 37, 43, 43, 44, 46, 49, 49, 64, 73, 77, 85, 85, 89, 97, 100, 101, 101, 116, 116, 147, 163, 163, 184, 184, 214, 217]}}, "density_of_states": {"bin_width_cm-1": 20, "percent_of_modes": [5, 15, 15, 11, 14, 16, 3, 0, 7, 6, 3, 4]}, "mean_frequency_cm-1": 93, "mean_frequency_by_element_cm-1": {"Sr": 93, "Au": 69, "Ge": 166}, "debye_temperature_of_the_mean_frequency_K": 179, "widest_gap_cm-1": 24, "branch_groups": [{"branches": 24, "range_cm-1": [0, 147], "kinetic_energy_percent": {"Au": 70, "Sr": 25}}, {"branches": 4, "range_cm-1": [163, 190], "kinetic_energy_percent": {"Ge": 78, "Au": 20}}, {"branches": 2, "range_cm-1": [214, 228], "kinetic_energy_percent": {"Ge": 80, "Au": 20}}], "zero_point_energy_meV_per_atom": 17.3, "vibrational_free_energy_meV_per_atom": {"50 K": 15, "100 K": 4, "200 K": -31, "298 K": -78, "600 K": -267, "1000 K": -577}, "vibrational_entropy_J_per_K_mol_atoms": {"50 K": 12.9, "100 K": 25.5, "200 K": 41.1, "298 K": 50.8, "600 K": 68.0, "1000 K": 80.7}, "isochoric_heat_capacity_J_per_K_mol_atoms": {"50 K": 14.9, "100 K": 20.9, "200 K": 23.7, "298 K": 24.4, "600 K": 24.8, "1000 K": 24.9}, "isochoric_specific_heat_at_298_K_J_per_g_K": 0.162, "mean_on_site_force_constant_N_per_m": {"Sr": 47, "Au": 80, "Ge": 131}, "rms_displacement_along_one_axis_at_298_K_Å": {"Sr": 0.12, "Au": 0.171, "Ge": 0.105}, "rms_displacement_along_one_axis_at_0_K_Å": {"Sr": 0.048, "Au": 0.044, "Ge": 0.043}, "rms_displacement_by_axis_at_298_K_Å": {"Sr": {"c": 0.141, "perpendicular to c": 0.107}, "Au": {"c": 0.112, "perpendicular to c": 0.194}, "Ge": {"c": 0.097, "perpendicular to c": 0.109}}}, "ground_state": {"method": "r²SCAN", "program": "dft", "energy_above_hull_meV_per_atom": 0, "magnetic_order": "none"}, "notes_on_the_results": {"notes": ["The zone's boundary is listed only where a wave doubles the cell. The softest mode there has 95% of its kinetic energy on Au, and moves the atoms mostly perpendicular to c. Au moves furthest."]}, "run_times": {"this_property": ["r²SCAN single point (10 atoms, 384 k-points): 52 s on 4 vCPUs (Intel Xeon).", "r²SCAN single point, 38 runs: from 21 s (10 atoms, 1,024 k-points) to 3.9 min (20 atoms, 8×8×8 k-mesh) on 16 vCPUs (AMD EPYC), summing to 52 min.", "phonopy, phonon spectrum and thermal properties from given force constants (10 atoms): 2 s on 4 vCPUs (AMD EPYC).", "phonopy, phonon density of states from given force constants (10 atoms): 2 s on 4 vCPUs (AMD EPYC).", "phonopy, phonon dispersion from given force constants (10 atoms): 2 s on 4 vCPUs (AMD EPYC).", "Together these used 14 vCPU-hours."]}}